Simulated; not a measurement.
{"formula": "Pt4CuGa", "space_group": "C2/m", "property": "orbital make-up of the electronic states", "method": {"name": "r²SCAN, with Löwdin's projections of the states", "program": "our DFT code", "known_error": "In our tests on 61 crystals, our DFT code and VASP agreed within 0.05 eV on a centre and 1 point on a share nine times in ten, but another choice of orbitals often changes a share by 10 to 60% of itself, and typically moves a centre by 0.1 eV, or by 0.3 for an early metal's d and 0.7 for a metal's p."}, "notes": ["Our DFT code projects the states on free atoms' orbitals, made orthogonal by Löwdin's method, and our own script averages over energy, so counts and shares are approximate.", "A shell's centre is the mean energy of the middle 80% of its filled states, over all its element's atoms, and its marks are the means around their 10% and 90% points. Its count includes its share of the bonds, so a formally empty shell has one too.", "Energies are from the Fermi level, and states are counted down to −12 eV, or −17 for Ga 4s and Ga 4p. A shell may have gaps between its marks, so its centre is a mean and needn't be a level. Weight in a distant band can pull a mark far out, and the centre too.", "Densities of states are of both spins, and are converged to about 5%, except beside narrow peaks and in dips. Those at the Fermi level are averaged over about 0.1 eV, so beside a steep edge they take in its tail.", "The rest of the states lies in shells that aren't named, such as most elements' outer s, or in no orbital, as between the atoms. Most metals' empty p shells aren't projected on, so their neighbours' counts and shares take in part of that weight.", "These states are calculated without spin–orbit coupling, which would split Pt 5d."], "values": {"filled_shells": {"Pt 5d": {"electrons_per_atom": 9.0, "centre_eV": -3.3, "lower_mark_eV": -5.8, "upper_mark_eV": -0.9}, "Cu 3d": {"electrons_per_atom": 9.7, "centre_eV": -2.55, "lower_mark_eV": -4.4, "upper_mark_eV": -1.1}, "Ga 4s": {"electrons_per_atom": 1.1, "centre_eV": -8.08, "lower_mark_eV": -10.5, "upper_mark_eV": -3.0}, "Ga 4p": {"electrons_per_atom": 2.3, "centre_eV": -5.1, "lower_mark_eV": -8.4, "upper_mark_eV": -1.5}}, "states_at_the_fermi_level_per_eV_per_atom": 0.44, "mean_states_per_eV_per_atom_in_ranges_from_the_fermi_level": {"−1.5 to 0 eV": 1.11, "−0.3 to 0 eV": 0.51, "0 to 0.3 eV": 0.42, "0 to 1.5 eV": 0.33}, "shares_at_the_fermi_level_percent": {"Pt 5d": 69, "Cu 3d": 9, "Ga 4p": 6, "Ga 4s": 2, "the rest": 14}, "states_at_the_fermi_level_per_eV_per_atom_of_its_element": {"Pt 5d": 0.46, "Cu 3d": 0.24, "Ga 4s": 0.053, "Ga 4p": 0.16}}, "structure": {"cell": {"a": 11.369, "b": 2.806, "c": 5.579, "beta": 104.29}, "sites": [["Pt", "4i", 0.3436, 0, 0.172], ["Pt", "4i", 0.3435, 0, 0.6714], ["Cu", "2a", 0, 0, 0], ["Ga", "2c", 0, 0, 0.5]], "relaxed_in": "r²SCAN", "starting_structure": "a calculated one from the Alexandria database"}, "ground_state": {"method": "r²SCAN", "program": "our DFT code", "energy_above_hull_meV_per_atom": 30, "magnetic_order": "none"}, "notes_on_the_results": {"notes": ["Within 1.5 eV of the Fermi level the density of states, per eV and atom and averaged over about 0.1 eV, is highest (1.68) at the lower end of that range. Within 1.5 eV of the Fermi level it is lowest (0.26) at +1.10 eV."]}, "run_times": {"this_property": ["Our DFT code, r²SCAN single point with density of states (6 atoms, 1,183 k-points, 6,912-point k-mesh for the density of states): 47 s on 16 vCPUs (AMD EPYC)."]}}